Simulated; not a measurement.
{"material": "RhGa on β-Ga₂O₃(001)", "family": "contacts to zinc oxide and gallium oxide", "design": {"semiconductor": "beta-Ga2O3", "face": "(001)", "contact": "RhGa"}, "name": "RhGa on β-Ga₂O₃(001)", "semiconductor": "beta-Ga2O3", "semiconductor_face": "(001)", "contact": "RhGa", "contact_structure": "relaxed from COD 1540930", "contact_space_group": "Pm-3m", "spin": "none, so any magnetic order is left out", "terminating_element": null, "segregated_element": null, "method": "Periodic cells of alternating semiconductor and contact, each with two interfaces and its own orientation of the contact, which takes the strain. The learned potential PET-MAD chose each cell's endings and arrangement. The DFT code then relaxed all but the semiconductor's middle in r²SCAN (PAW, 480 eV). A barrier joins r²SCAN's Fermi level to the bulk's HSE06 band edges through the electrostatic potential in that middle. It and the interface energy are means of the cell's two interfaces. The interface energy is against the bulk semiconductor and the strained contact, whose strain energy is the learned potential's, at the chemical potentials given, which are in the middle of any range that is left free, and against the pure element for any added atoms. That with no reservoir has each cell at the potentials that favour it least, of those that the two crystals allow. A relaxation has settled once its forces are under 0.12 eV/Å and the next step promises under 0.03 eV, or once they are under 0.35 eV/Å and two steps have gained under 0.03 eV.", "check_against_measurements": {"summary": "This method failed its comparison with measurements on such contacts. Against published electron barriers of 28 contacts on ZnO and β-Ga₂O₃, it was 0.57 eV off (root mean square), and 0.28 eV too low on average. The difference between two contacts was 0.75 eV off, which is worse than the 0.25 eV of predicting none, as it makes barriers vary with the metal far more than measured ones do. Compounds and interface energies are unchecked. That comparison came before the search was made to favour stoichiometric faces, and a rerun of most of its cases was still worse than predicting none. The calculated gaps of ZnO and β-Ga₂O₃ are only 2.50 and 4.19 eV, against a measured 3.35 (as quoted in Allen's thesis, University of Canterbury, 2008) and 4.88 (as quoted by Mock et al., Physical Review B 96, 245205, 2017), so hole barriers are probably too low. So these values are this method's, and aren't known to be a real contact's.", "properties": {}}, "notes": ["every interface is clean and at 0 K; the search lets the outer 3 to 4 Å of each crystal mix, which for a reactive metal can take up most or all of the contact, as that may be only 11 Å thick", "the search is short and can miss the lowest arrangement, and the barriers have no image lowering or band bending", "the k-mesh is shifted to leave out the zone's centre, so states at a band's very edge aren't sampled; a negative barrier means that the Fermi level lies in the band, and its size is rough", "in choosing the cells, any more or less O than a stoichiometric face has was priced at whichever end of the semiconductor's range of chemical potentials favours it least"], "caution": "Some of these results are doubtful; see the notes after them.", "electron_barrier_eV": 1.37, "hole_barrier_eV": 2.81, "hse06_band_gap_eV": 4.19, "interface_energy_J_per_m2": 1.35, "interface_energy_with_no_reservoir_J_per_m2": 1.9, "values_are": "means over the cells", "cells_without_a_result": 0, "barrier_standard_error_eV": 0.14, "barrier_standard_error_is": "from the 0.27 eV by which such a contact's cells usually scatter", "chemical_potentials_against_the_elements_eV": {"Ga": -0.73, "O": -2.99, "Rh": -0.73}, "cells": [{"contact_face": "(100)", "contact_strains_percent": [2.0, 1.2], "area_angstrom2": 74.5, "formula": "Ga104O96Rh32", "electron_barrier_eV": 1.55, "hole_barrier_eV": 2.64, "interface_energy_J_per_m2": 1.21, "k_mesh": [4, 2, 1], "largest_force_eV_per_angstrom": 0.106, "relaxation_settled": true, "thickest_mixed_layer_angstrom": 0.0, "contact_atoms": 72, "contact_atoms_over_3.6_angstrom_from_the_semiconductors": 56, "structure_from_the_learned_potential": {"lattice_angstrom": [[-6.077, 0.0, 0.0], [0.0, -12.256, 0.0], [1.528, 2.36, 37.06]], "species": ["Ga", "Ga", "Ga", "Ga", "Ga", "Ga", "Ga", "Ga", "Rh", "Rh", "Rh", "Rh", "Rh", "Rh", "Rh", "Rh", "Ga", "Ga", "Ga", "Ga", "Ga", "Ga", "Ga", "Ga", "O", "O", "O", "O", "Ga", "Ga", "Ga", "Ga", "O", "O", "O", "O", "Ga", "Ga", "Ga", "Ga", "O", "O", "O", "O", "O", "O", "O", "O", "Ga", "Ga", "Ga", "Ga", "O", "O", "O", "O", "Ga", "Ga", "Ga", "Ga", "O", "O", "O", "O", "O", "O", "O", "O", "Ga", "Ga", "Ga", "Ga", "O", "O", "O", "O", "Ga", "Ga", "Ga", "Ga", "O", "O", "O", "O", "O", "O", "O", "O", "Ga", "Ga", "Ga", "Ga", "O", "O", "O", "O", "Ga", "Ga", "Ga", "Ga", "O", "O", "O", "O", "O", "O", "O", "O", "Ga", "Ga", "Ga", "Ga", "O", "O", "O", "O", "Ga", "Ga", "Ga", "Ga", "O", "O", "O", "O", "O", "O", "O", "O", "Ga", "Ga", "Ga", "Ga", "O", "O", "O", "O", "Ga", "Ga", "Ga", "Ga", "O", "O", "O", "O", "O", "O", "O", "O", "Ga", "Ga", "Ga", "Ga", "O", "O", "O", "O", "Ga", "Ga", "Ga", "Ga", "O", "O", "O", "O", "O", "O", "O", "O", "Ga", "Ga", "Ga", "Ga", "O", "O", "O", "O", "Ga", "Ga", "Ga", "Ga", "O", "O", "O", "O", "Ga", "Ga", "Ga", "Ga", "Ga", "Ga", "Ga", "Ga", "Rh", "Rh", "Rh", "Rh", "Rh", "Rh", "Rh", "Rh", "Ga", "Ga", "Ga", "Ga", "Ga", "Ga", "Ga", "Ga", "Rh", "Rh", "Rh", "Rh", "Rh", "Rh", "Rh", "Rh", "Ga", "Ga", "Ga", "Ga", "Ga", "Ga", "Ga", "Ga", "Rh", "Rh", "Rh", "Rh", "Rh", "Rh", "Rh", "Rh"], "cartesian_positions_angstrom": [[-5.357, -5.62, -15.576], [-2.319, -5.62, -15.576], [-5.29, -11.746, -15.576], [-2.252, -11.746, -15.576], [-2.324, -2.574, -15.526], [-5.363, -2.574, -15.526], [-5.284, -8.702, -15.524], [-2.246, -8.702, -15.524], [-3.826, -1.025, -14.116], [-0.788, -1.025, -14.116], [-0.748, -7.151, -14.114], [-3.787, -7.151, -14.114], [-3.633, -10.263, -14.014], [-0.595, -10.263, -14.014], [-3.978, -4.136, -14.014], [-0.939, -4.136, -14.014], [-2.407, -2.482, -12.553], [-5.445, -2.482, -12.553], [-2.166, -8.609, -12.551], [-5.204, -8.609, -12.551], [-2.078, -11.746, -12.534], [-2.488, -5.618, -12.534], [-5.116, -11.746, -12.533], [-5.527, -5.618, -12.534], [-2.806, -5.925, -10.734], [-1.756, -12.052, -10.734], [-4.794, -12.052, -10.734], [-5.845, -5.925, -10.734], [-2.858, -2.759, -10.148], [-5.896, -2.759, -10.148], [-1.699, -8.887, -10.149], [-4.737, -8.887, -10.149], [-1.332, -3.768, -9.776], [-4.37, -3.768, -9.776], [-0.187, -9.896, -9.775], [-3.226, -9.896, -9.775], [-1.347, -5.662, -9.507], [-0.176, -11.79, -9.507], [-4.386, -5.662, -9.507], [-3.214, -11.79, -9.507], [-3.074, -1.413, -8.849], [-0.035, -1.412, -8.849], [-4.524, -7.541, -8.849], [-1.486, -7.541, -8.849], [-4.612, -11.643, -8.1], [-1.573, -11.643, -8.1], [-2.985, -5.515, -8.1], [-6.023, -5.515, -8.1], [-1.554, -1.268, -7.408], [-4.592, -1.268, -7.408], [-6.044, -7.396, -7.408], [-3.006, -7.396, -7.408], [-1.546, -3.175, -7.09], [-4.584, -3.175, -7.089], [-6.051, -9.303, -7.09], [-3.013, -9.303, -7.09], [-4.533, -10.3, -6.798], [-3.064, -4.173, -6.798], [-0.026, -4.172, -6.798], [-1.494, -10.3, -6.798], [-4.53, -7.037, -6.262], [-3.067, -0.909, -6.262], [-1.492, -7.037, -6.262], [-0.029, -0.909, -6.262], [-4.553, -10.776, -5.03], [-3.043, -4.648, -5.03], [-1.515, -10.776, -5.03], [-0.005, -4.648, -5.03], [-4.557, -7.505, -4.484], [-3.038, -1.377, -4.484], [-1.519, -7.505, -4.484], [0.0, -1.377, -4.484], [-4.557, -2.371, -4.196], [-3.038, -8.498, -4.196], [-1.519, -2.371, -4.196], [0.0, -8.498, -4.196], [-4.557, -4.28, -3.866], [-3.038, -10.408, -3.866], [-1.519, -4.28, -3.866], [0.0, -10.408, -3.866], [-4.557, -6.171, -3.178], [-3.038, -0.043, -3.178], [-1.519, -6.171, -3.178], [0.0, -0.043, -3.178], [-4.557, -10.242, -2.462], [-3.038, -4.115, -2.462], [-1.519, -10.242, -2.462], [0.0, -4.115, -2.462], [-4.557, -12.133, -1.775], [-3.038, -6.005, -1.775], [-1.519, -12.133, -1.775], [0.0, -6.005, -1.775], [-4.557, -1.787, -1.445], [-3.038, -7.915, -1.445], [-1.519, -1.787, -1.445], [0.0, -7.915, -1.445], [-4.557, -8.908, -1.156], [-3.038, -2.78, -1.156], [-1.519, -8.908, -1.156], [0.0, -2.78, -1.156], [-4.557, -5.652, -0.616], [-3.038, -11.78, -0.616], [-1.519, -5.652, -0.616], [0.0, -11.78, -0.616], [-4.557, -9.376, 0.616], [-3.038, -3.248, 0.616], [-1.519, -9.376, 0.616], [0.0, -3.248, 0.616], [-4.557, -6.119, 1.156], [-3.038, -12.247, 1.156], [-1.519, -6.119, 1.156], [0.0, -12.247, 1.156], [-4.557, -0.985, 1.445], [-3.038, -7.113, 1.445], [-1.519, -0.985, 1.445], [0.0, -7.113, 1.445], [-4.557, -2.894, 1.775], [-3.038, -9.022, 1.775], [-1.519, -2.894, 1.775], [0.0, -9.022, 1.775], [-4.557, -4.785, 2.462], [-3.038, -10.913, 2.462], [-1.519, -4.785, 2.462], [0.0, -10.913, 2.462], [-4.557, -8.857, 3.178], [-3.038, -2.729, 3.178], [-1.519, -8.857, 3.178], [0.0, -2.729, 3.178], [-4.557, -10.747, 3.866], [-3.038, -4.619, 3.866], [-1.519, -10.747, 3.866], [0.0, -4.619, 3.866], [-4.557, -0.401, 4.196], [-3.038, -6.529, 4.196], [-1.519, -0.401, 4.196], [0.0, -6.529, 4.196], [-4.557, -7.522, 4.484], [-3.038, -1.394, 4.484], [-1.519, -7.522, 4.484], [0.0, -1.394, 4.484], [-4.562, -4.25, 5.03], [-3.033, -10.378, 5.031], [-1.523, -4.25, 5.03], [0.005, -10.378, 5.031], [-4.585, -7.989, 6.262], [-3.01, -1.862, 6.262], [-1.546, -7.989, 6.262], [0.028, -1.862, 6.262], [-3.011, -10.854, 6.799], [-6.049, -10.855, 6.798], [-1.543, -4.727, 6.798], [-4.581, -4.727, 6.798], [-4.53, -11.853, 7.088], [-1.492, -11.853, 7.088], [-3.063, -5.725, 7.089], [-0.024, -5.725, 7.089], [-3.072, -7.631, 7.407], [-4.524, -1.504, 7.407], [-0.033, -7.631, 7.408], [-1.486, -1.504, 7.408], [-3.092, -9.51, 8.1], [-0.054, -9.511, 8.099], [-1.466, -3.385, 8.1], [-4.505, -3.384, 8.1], [-1.553, -7.487, 8.849], [-3.007, -1.358, 8.848], [-4.589, -7.487, 8.849], [-6.044, -1.358, 8.848], [-4.732, -9.366, 9.508], [-2.865, -3.237, 9.507], [-1.693, -9.365, 9.508], [-5.904, -3.237, 9.508], [-5.889, -5.131, 9.774], [-2.85, -5.131, 9.774], [-1.706, -11.26, 9.773], [-4.744, -11.26, 9.773], [-3.218, -0.011, 10.144], [-1.338, -6.139, 10.144], [-4.376, -6.139, 10.144], [-0.18, -0.011, 10.144], [-0.232, -9.103, 10.733], [-3.271, -9.103, 10.733], [-4.324, -2.974, 10.734], [-1.286, -2.974, 10.734], [-0.552, -9.391, 12.533], [-3.59, -9.391, 12.533], [-0.954, -3.262, 12.533], [-3.992, -3.262, 12.533], [-0.87, -6.401, 12.549], [-3.668, -0.272, 12.549], [-3.908, -6.401, 12.549], [-0.63, -0.272, 12.549], [-5.486, -4.751, 14.016], [-2.448, -4.751, 14.016], [-2.101, -10.878, 14.017], [-5.139, -10.878, 14.017], [-2.292, -7.862, 14.116], [-5.33, -7.862, 14.116], [-2.261, -1.737, 14.116], [-5.299, -1.737, 14.116], [-0.718, -0.183, 15.526], [-3.756, -0.183, 15.526], [-0.796, -6.31, 15.527], [-3.834, -6.31, 15.527], [-0.792, -3.266, 15.576], [-3.83, -3.266, 15.576], [-3.758, -9.394, 15.576], [-0.72, -9.394, 15.576], [-5.305, -7.856, 17.081], [-5.334, -4.805, 17.038], [-5.327, -1.728, 17.082], [-5.298, -10.933, 17.037], [-2.266, -7.856, 17.081], [-2.295, -4.805, 17.038], [-2.289, -1.728, 17.082], [-2.26, -10.933, 17.037], [-0.745, -9.39, 18.53], [-0.758, -6.326, 18.53], [-0.77, -3.262, 18.53], [-0.758, -0.198, 18.53], [-3.783, -9.39, 18.53], [-3.796, -6.326, 18.53], [-3.809, -3.262, 18.53], [-3.796, -0.198, 18.53], [-5.299, -7.846, 20.022], [-5.328, -4.796, 19.978], [-5.333, -1.719, 20.022], [-5.305, -10.924, 19.978], [-2.26, -7.846, 20.022], [-2.29, -4.796, 19.978], [-2.295, -1.719, 20.022], [-2.267, -10.924, 19.978]]}, "structure_relaxed_in_r2scan": {"lattice_angstrom": [[-6.077, 0.0, 0.0], [0.0, -12.256, 0.0], [1.527, 2.369, 37.048]], "species": ["Ga", "Ga", "Ga", "Ga", "Ga", "Ga", "Ga", "Ga", "Rh", "Rh", "Rh", "Rh", "Rh", "Rh", "Rh", "Rh", "Ga", "Ga", "Ga", "Ga", "Ga", "Ga", "Ga", "Ga", "O", "O", "O", "O", "Ga", "Ga", "Ga", "Ga", "O", "O", "O", "O", "Ga", "Ga", "Ga", "Ga", "O", "O", "O", "O", "O", "O", "O", "O", "Ga", "Ga", "Ga", "Ga", "O", "O", "O", "O", "Ga", "Ga", "Ga", "Ga", "O", "O", "O", "O", "O", "O", "O", "O", "Ga", "Ga", "Ga", "Ga", "O", "O", "O", "O", "Ga", "Ga", "Ga", "Ga", "O", "O", "O", "O", "O", "O", "O", "O", "Ga", "Ga", "Ga", "Ga", "O", "O", "O", "O", "Ga", "Ga", "Ga", "Ga", "O", "O", "O", "O", "O", "O", "O", "O", "Ga", "Ga", "Ga", "Ga", "O", "O", "O", "O", "Ga", "Ga", "Ga", "Ga", "O", "O", "O", "O", "O", "O", "O", "O", "Ga", "Ga", "Ga", "Ga", "O", "O", "O", "O", "Ga", "Ga", "Ga", "Ga", "O", "O", "O", "O", "O", "O", "O", "O", "Ga", "Ga", "Ga", "Ga", "O", "O", "O", "O", "Ga", "Ga", "Ga", "Ga", "O", "O", "O", "O", "O", "O", "O", "O", "Ga", "Ga", "Ga", "Ga", "O", "O", "O", "O", "Ga", "Ga", "Ga", "Ga", "O", "O", "O", "O", "Ga", "Ga", "Ga", "Ga", "Ga", "Ga", "Ga", "Ga", "Rh", "Rh", "Rh", "Rh", "Rh", "Rh", "Rh", "Rh", "Ga", "Ga", "Ga", "Ga", "Ga", "Ga", "Ga", "Ga", "Rh", "Rh", "Rh", "Rh", "Rh", "Rh", "Rh", "Rh", "Ga", "Ga", "Ga", "Ga", "Ga", "Ga", "Ga", "Ga", "Rh", "Rh", "Rh", "Rh", "Rh", "Rh", "Rh", "Rh"], "cartesian_positions_angstrom": [[-5.355, -5.624, -15.555], [-2.317, -5.624, -15.555], [-5.289, -11.752, -15.555], [-2.251, -11.752, -15.555], [-2.317, -2.576, -15.504], [-5.356, -2.576, -15.504], [-5.288, -8.704, -15.504], [-2.25, -8.704, -15.504], [-3.811, -1.019, -14.096], [-0.773, -1.019, -14.096], [-0.756, -7.147, -14.095], [-3.794, -7.147, -14.095], [-3.635, -10.262, -14.007], [-0.597, -10.262, -14.007], [-3.97, -4.134, -14.008], [-0.932, -4.134, -14.008], [-2.422, -2.504, -12.545], [-5.46, -2.504, -12.545], [-2.146, -8.632, -12.544], [-5.184, -8.632, -12.544], [-2.077, -11.743, -12.53], [-2.489, -5.615, -12.53], [-5.115, -11.743, -12.53], [-5.527, -5.615, -12.53], [-2.798, -5.91, -10.735], [-1.765, -12.038, -10.736], [-4.803, -12.038, -10.736], [-5.836, -5.91, -10.735], [-2.842, -2.756, -10.153], [-5.881, -2.756, -10.153], [-1.719, -8.884, -10.154], [-4.758, -8.884, -10.154], [-1.319, -3.765, -9.754], [-4.357, -3.765, -9.755], [-0.205, -9.893, -9.755], [-3.243, -9.893, -9.755], [-1.344, -5.652, -9.499], [-0.18, -11.781, -9.499], [-4.382, -5.652, -9.499], [-3.218, -11.781, -9.5], [-3.076, -1.407, -8.839], [-0.039, -1.408, -8.839], [-4.522, -7.535, -8.84], [-1.483, -7.535, -8.84], [-4.618, -11.637, -8.094], [-1.581, -11.638, -8.094], [-2.98, -5.51, -8.094], [-6.019, -5.51, -8.094], [-1.558, -1.261, -7.416], [-4.596, -1.261, -7.417], [-6.039, -7.389, -7.416], [-3.001, -7.389, -7.416], [-1.549, -3.165, -7.074], [-4.587, -3.165, -7.074], [-6.048, -9.293, -7.074], [-3.01, -9.293, -7.074], [-4.53, -10.29, -6.802], [-3.067, -4.162, -6.802], [-0.028, -4.162, -6.802], [-1.492, -10.29, -6.802], [-4.526, -7.04, -6.256], [-3.071, -0.912, -6.256], [-1.488, -7.04, -6.256], [-0.032, -0.912, -6.256], [-4.553, -10.76, -5.025], [-3.043, -4.632, -5.025], [-1.515, -10.76, -5.025], [-0.005, -4.632, -5.025], [-4.557, -7.505, -4.484], [-3.038, -1.377, -4.484], [-1.519, -7.505, -4.484], [0.0, -1.377, -4.484], [-4.557, -2.371, -4.196], [-3.038, -8.498, -4.196], [-1.519, -2.371, -4.196], [0.0, -8.498, -4.196], [-4.557, -4.28, -3.866], [-3.038, -10.408, -3.866], [-1.519, -4.28, -3.866], [0.0, -10.408, -3.866], [-4.557, -6.171, -3.178], [-3.038, -0.043, -3.178], [-1.519, -6.171, -3.178], [0.0, -0.043, -3.178], [-4.557, -10.242, -2.462], [-3.038, -4.115, -2.462], [-1.519, -10.242, -2.462], [0.0, -4.115, -2.462], [-4.557, -12.133, -1.775], [-3.038, -6.005, -1.775], [-1.519, -12.133, -1.775], [0.0, -6.005, -1.775], [-4.557, -1.787, -1.445], [-3.038, -7.915, -1.445], [-1.519, -1.787, -1.445], [0.0, -7.915, -1.445], [-4.557, -8.908, -1.156], [-3.038, -2.78, -1.156], [-1.519, -8.908, -1.156], [0.0, -2.78, -1.156], [-4.557, -5.652, -0.616], [-3.038, -11.78, -0.616], [-1.519, -5.652, -0.616], [0.0, -11.78, -0.616], [-4.557, -9.376, 0.616], [-3.038, -3.248, 0.616], [-1.519, -9.376, 0.616], [0.0, -3.248, 0.616], [-4.557, -6.119, 1.156], [-3.038, -12.247, 1.156], [-1.519, -6.119, 1.156], [0.0, -12.247, 1.156], [-4.557, -0.985, 1.445], [-3.038, -7.113, 1.445], [-1.519, -0.985, 1.445], [0.0, -7.113, 1.445], [-4.557, -2.894, 1.775], [-3.038, -9.022, 1.775], [-1.519, -2.894, 1.775], [0.0, -9.022, 1.775], [-4.557, -4.785, 2.462], [-3.038, -10.913, 2.462], [-1.519, -4.785, 2.462], [0.0, -10.913, 2.462], [-4.557, -8.857, 3.178], [-3.038, -2.729, 3.178], [-1.519, -8.857, 3.178], [0.0, -2.729, 3.178], [-4.557, -10.747, 3.866], [-3.038, -4.619, 3.866], [-1.519, -10.747, 3.866], [0.0, -4.619, 3.866], [-4.557, -0.401, 4.196], [-3.038, -6.529, 4.196], [-1.519, -0.401, 4.196], [0.0, -6.529, 4.196], [-4.557, -7.522, 4.484], [-3.038, -1.394, 4.484], [-1.519, -7.522, 4.484], [0.0, -1.394, 4.484], [-4.562, -4.266, 5.025], [-3.033, -10.394, 5.025], [-1.524, -4.266, 5.026], [0.005, -10.394, 5.026], [-4.588, -7.986, 6.256], [-3.006, -1.858, 6.256], [-1.551, -7.986, 6.257], [0.033, -1.858, 6.256], [-3.009, -10.862, 6.803], [-6.047, -10.862, 6.803], [-1.547, -4.734, 6.803], [-4.585, -4.734, 6.803], [-4.527, -11.859, 7.075], [-1.489, -11.859, 7.075], [-3.067, -5.731, 7.075], [-0.029, -5.731, 7.075], [-3.076, -7.635, 7.417], [-4.518, -1.507, 7.417], [-0.038, -7.635, 7.416], [-1.48, -1.507, 7.416], [-3.096, -9.514, 8.094], [-0.058, -9.514, 8.095], [-1.459, -3.386, 8.095], [-4.498, -3.386, 8.094], [-1.555, -7.488, 8.841], [-2.999, -1.359, 8.841], [-4.594, -7.488, 8.841], [-6.039, -1.36, 8.841], [-4.733, -9.37, 9.501], [-2.859, -3.242, 9.501], [-1.695, -9.37, 9.501], [-5.897, -3.242, 9.501], [-5.872, -5.13, 9.757], [-2.834, -5.129, 9.757], [-1.72, -11.258, 9.756], [-4.758, -11.258, 9.757], [-3.234, -0.011, 10.155], [-1.32, -6.139, 10.154], [-4.358, -6.139, 10.155], [-0.196, -0.011, 10.154], [-0.241, -9.111, 10.737], [-3.279, -9.111, 10.738], [-4.312, -2.983, 10.738], [-1.274, -2.983, 10.738], [-0.55, -9.401, 12.533], [-3.588, -9.401, 12.533], [-0.964, -3.273, 12.533], [-4.002, -3.273, 12.533], [-0.896, -6.384, 12.547], [-3.655, -0.257, 12.547], [-3.934, -6.384, 12.547], [-0.617, -0.257, 12.547], [-5.482, -4.755, 14.01], [-2.444, -4.755, 14.01], [-2.108, -10.884, 14.01], [-5.146, -10.884, 14.01], [-2.284, -7.87, 14.099], [-5.322, -7.87, 14.099], [-2.268, -1.742, 14.099], [-5.306, -1.742, 14.099], [-0.724, -0.184, 15.508], [-3.762, -0.184, 15.508], [-0.791, -6.312, 15.508], [-3.829, -6.312, 15.508], [-0.791, -3.265, 15.558], [-3.829, -3.265, 15.558], [-3.762, -9.393, 15.558], [-0.724, -9.393, 15.558], [-5.304, -7.853, 17.073], [-5.324, -4.805, 17.031], [-5.326, -1.726, 17.073], [-5.306, -10.933, 17.03], [-2.266, -7.853, 17.073], [-2.286, -4.805, 17.031], [-2.288, -1.726, 17.073], [-2.268, -10.933, 17.03], [-0.748, -9.388, 18.526], [-0.758, -6.324, 18.526], [-0.768, -3.26, 18.526], [-0.758, -0.196, 18.526], [-3.786, -9.387, 18.526], [-3.796, -6.324, 18.526], [-3.806, -3.26, 18.526], [-3.796, -0.196, 18.526], [-5.307, -7.842, 20.022], [-5.326, -4.794, 19.979], [-5.324, -1.714, 20.022], [-5.304, -10.922, 19.979], [-2.268, -7.842, 20.022], [-2.288, -4.794, 19.979], [-2.285, -1.714, 20.022], [-2.266, -10.922, 19.979]]}}, {"contact_face": "(110)", "contact_strains_percent": [1.2, -3.8], "area_angstrom2": 74.5, "formula": "Ga105O96Rh38", "electron_barrier_eV": 1.23, "hole_barrier_eV": 2.96, "interface_energy_J_per_m2": 1.39, "rough_electron_barriers_at_the_semiconductors_upper_and_lower_faces_from_the_field_in_its_middle_eV": [1.09, 1.36], "k_mesh": [4, 2, 1], "largest_force_eV_per_angstrom": 0.078, "relaxation_settled": true, "thickest_mixed_layer_angstrom": 0.0, "contact_atoms": 79, "contact_atoms_over_3.6_angstrom_from_the_semiconductors": 60, "structure_from_the_learned_potential": {"lattice_angstrom": [[-6.077, 0.0, 0.0], [0.0, -12.256, 0.0], [-2.157, -3.76, 37.739]], "species": ["Ga", "Ga", "Rh", "Rh", "Ga", "Ga", "Ga", "Ga", "Rh", "Rh", "Rh", "Rh", "Rh", "Rh", "Rh", "Rh", "Ga", "Ga", "Ga", "Ga", "Ga", "Ga", "O", "O", "O", "O", "Ga", "Ga", "Ga", "Ga", "O", "O", "O", "O", "Ga", "Ga", "Ga", "Ga", "O", "O", "O", "O", "O", "O", "O", "O", "Ga", "Ga", "Ga", "Ga", "O", "O", "O", "O", "Ga", "Ga", "Ga", "Ga", "O", "O", "O", "O", "O", "O", "O", "O", "Ga", "Ga", "Ga", "Ga", "O", "O", "O", "O", "Ga", "Ga", "Ga", "Ga", "O", "O", "O", "O", "O", "O", "O", "O", "Ga", "Ga", "Ga", "Ga", "O", "O", "O", "O", "Ga", "Ga", "Ga", "Ga", "O", "O", "O", "O", "O", "O", "O", "O", "Ga", "Ga", "Ga", "Ga", "O", "O", "O", "O", "Ga", "Ga", "Ga", "Ga", "O", "O", "O", "O", "O", "O", "O", "O", "Ga", "Ga", "Ga", "Ga", "O", "O", "O", "O", "Ga", "Ga", "Ga", "Ga", "O", "O", "O", "O", "O", "O", "O", "O", "Ga", "Ga", "Ga", "Ga", "O", "O", "O", "O", "Ga", "Ga", "Ga", "Ga", "O", "O", "O", "O", "O", "O", "O", "O", "Ga", "Ga", "Ga", "Ga", "O", "O", "O", "Ga", "Ga", "O", "Ga", "Ga", "O", "O", "O", "O", "Ga", "Ga", "Ga", "Ga", "Rh", "Rh", "Ga", "Rh", "Rh", "Rh", "Rh", "Rh", "Rh", "Rh", "Ga", "Ga", "Rh", "Ga", "Ga", "Ga", "Ga", "Rh", "Rh", "Rh", "Rh", "Rh", "Rh", "Ga", "Ga", "Ga", "Ga", "Ga", "Ga", "Rh", "Rh", "Rh", "Rh", "Rh", "Rh", "Ga", "Ga", "Ga", "Ga", "Ga", "Ga", "Rh", "Rh", "Rh", "Rh", "Rh", "Rh", "Ga", "Ga", "Ga", "Ga", "Ga", "Ga"], "cartesian_positions_angstrom": [[-1.523, -2.122, -14.798], [-4.561, -2.122, -14.798], [-3.044, -4.156, -14.923], [-6.082, -4.157, -14.924], [-4.561, -6.167, -14.742], [-1.523, -6.167, -14.741], [-4.562, -10.245, -14.529], [-1.524, -10.245, -14.529], [-3.044, -8.253, -14.665], [-6.082, -8.253, -14.665], [-6.079, -12.229, -14.545], [-3.041, -12.229, -14.544], [-6.082, -2.236, -12.759], [-3.043, -2.236, -12.758], [-3.042, -6.004, -12.725], [-6.08, -6.004, -12.725], [-4.561, -8.086, -12.492], [-1.522, -8.086, -12.492], [-1.524, -0.285, -12.399], [-4.562, -0.285, -12.399], [-1.523, -4.114, -12.211], [-4.561, -4.114, -12.211], [-1.521, -11.938, -10.673], [-4.559, -11.938, -10.673], [-3.039, -6.124, -10.626], [-6.077, -6.124, -10.625], [-6.076, -2.617, -10.297], [-3.038, -2.617, -10.297], [-1.518, -8.871, -10.17], [-4.556, -8.871, -10.17], [-4.557, -3.793, -10.076], [-1.519, -3.793, -10.076], [-3.037, -9.842, -9.768], [-6.076, -9.842, -9.768], [-1.52, -5.744, -9.494], [-4.558, -5.744, -9.494], [-6.078, -11.722, -9.479], [-3.04, -11.722, -9.479], [-6.078, -1.413, -8.888], [-3.04, -1.413, -8.888], [-1.519, -7.597, -8.766], [-4.559, -7.598, -8.766], [-0.0, -5.499, -8.126], [-3.038, -5.498, -8.125], [-4.558, -11.642, -8.09], [-1.52, -11.642, -8.09], [-4.559, -1.282, -7.431], [-1.52, -1.282, -7.431], [-3.039, -7.417, -7.401], [-6.077, -7.417, -7.4], [-1.52, -3.195, -7.204], [-4.558, -3.195, -7.204], [-0.0, -9.32, -7.042], [-3.038, -9.32, -7.042], [-0.001, -4.17, -6.819], [-3.039, -4.169, -6.818], [-1.519, -10.307, -6.774], [-4.558, -10.307, -6.774], [-4.557, -7.015, -6.251], [-3.039, -0.951, -6.282], [-1.52, -7.015, -6.251], [-0.001, -0.951, -6.282], [-4.558, -10.805, -5.016], [-3.039, -4.613, -5.045], [-1.519, -10.805, -5.016], [-0.0, -4.613, -5.045], [-4.557, -7.505, -4.484], [-3.038, -1.377, -4.484], [-1.519, -7.505, -4.484], [0.0, -1.377, -4.484], [-4.557, -2.371, -4.196], [-3.038, -8.498, -4.196], [-1.519, -2.371, -4.196], [0.0, -8.498, -4.196], [-4.557, -4.28, -3.866], [-3.038, -10.408, -3.866], [-1.519, -4.28, -3.866], [0.0, -10.408, -3.866], [-4.557, -6.171, -3.178], [-3.038, -0.043, -3.178], [-1.519, -6.171, -3.178], [0.0, -0.043, -3.178], [-4.557, -10.242, -2.462], [-3.038, -4.115, -2.462], [-1.519, -10.242, -2.462], [0.0, -4.115, -2.462], [-4.557, -12.133, -1.775], [-3.038, -6.005, -1.775], [-1.519, -12.133, -1.775], [0.0, -6.005, -1.775], [-4.557, -1.787, -1.445], [-3.038, -7.915, -1.445], [-1.519, -1.787, -1.445], [0.0, -7.915, -1.445], [-4.557, -8.908, -1.156], [-3.038, -2.78, -1.156], [-1.519, -8.908, -1.156], [0.0, -2.78, -1.156], [-4.557, -5.652, -0.616], [-3.038, -11.78, -0.616], [-1.519, -5.652, -0.616], [0.0, -11.78, -0.616], [-4.557, -9.376, 0.616], [-3.038, -3.248, 0.616], [-1.519, -9.376, 0.616], [0.0, -3.248, 0.616], [-4.557, -6.119, 1.156], [-3.038, -12.247, 1.156], [-1.519, -6.119, 1.156], [0.0, -12.247, 1.156], [-4.557, -0.985, 1.445], [-3.038, -7.113, 1.445], [-1.519, -0.985, 1.445], [0.0, -7.113, 1.445], [-4.557, -2.894, 1.775], [-3.038, -9.022, 1.775], [-1.519, -2.894, 1.775], [0.0, -9.022, 1.775], [-4.557, -4.785, 2.462], [-3.038, -10.913, 2.462], [-1.519, -4.785, 2.462], [0.0, -10.913, 2.462], [-4.557, -8.857, 3.178], [-3.038, -2.729, 3.178], [-1.519, -8.857, 3.178], [0.0, -2.729, 3.178], [-4.557, -10.747, 3.866], [-3.038, -4.619, 3.866], [-1.519, -10.747, 3.866], [0.0, -4.619, 3.866], [-4.557, -0.401, 4.196], [-3.038, -6.529, 4.196], [-1.519, -0.401, 4.196], [0.0, -6.529, 4.196], [-4.557, -7.522, 4.484], [-3.038, -1.394, 4.484], [-1.519, -7.522, 4.484], [0.0, -1.394, 4.484], [-4.558, -4.231, 5.014], [-3.041, -10.387, 5.044], [-1.518, -4.23, 5.016], [0.003, -10.393, 5.05], [-4.557, -8.025, 6.28], [-3.042, -1.799, 6.263], [-1.523, -8.029, 6.282], [0.004, -1.795, 6.268], [-4.552, -4.755, 6.758], [-1.512, -4.756, 6.759], [-3.039, -10.817, 6.818], [-6.075, -10.824, 6.828], [-3.033, -5.751, 7.022], [-6.071, -5.752, 7.028], [-1.522, -11.798, 7.153], [-4.554, -11.787, 7.215], [-1.512, -1.443, 7.376], [-4.56, -1.439, 7.391], [-0.005, -7.646, 7.445], [-3.047, -7.642, 7.451], [-4.556, -3.358, 8.011], [-1.515, -3.357, 8.012], [-6.07, -9.544, 8.206], [-3.056, -9.556, 8.218], [-3.015, -1.335, 8.794], [-6.049, -1.318, 8.86], [-1.556, -7.48, 8.864], [-4.591, -7.472, 8.868], [-3.022, -3.237, 9.334], [-6.058, -3.213, 9.345], [-1.572, -9.387, 9.587], [-4.621, -9.38, 9.605], [-3.1, -5.113, 9.579], [-0.068, -5.096, 9.592], [-1.393, -11.298, 9.979], [-1.585, -6.062, 10.113], [-4.626, -6.054, 10.113], [-4.459, -11.316, 10.246], [-2.856, -0.139, 10.192], [-6.024, -0.18, 10.413], [-4.518, -2.987, 10.625], [-1.506, -2.981, 10.634], [-0.11, -9.028, 10.79], [-3.149, -9.048, 10.804], [-0.451, -7.903, 12.224], [-3.491, -7.907, 12.229], [-0.75, -3.829, 12.251], [-3.766, -3.801, 12.254], [-2.235, -1.552, 12.263], [-5.303, -1.669, 12.356], [-3.889, -11.907, 12.443], [-2.018, -5.918, 12.519], [-5.049, -5.91, 12.52], [-2.133, -8.034, 14.438], [-5.194, -8.019, 14.447], [-2.172, -3.779, 14.46], [-5.216, -3.79, 14.478], [-2.228, -11.948, 14.477], [-0.699, -1.707, 14.335], [-0.655, -10.019, 14.273], [-5.244, -11.962, 14.497], [-3.701, -1.77, 14.382], [-3.701, -9.963, 14.389], [-0.598, -5.883, 14.533], [-3.634, -5.888, 14.535], [-2.149, -5.852, 16.619], [-2.176, -1.791, 16.603], [-2.167, -9.97, 16.622], [-5.188, -5.858, 16.626], [-5.217, -1.781, 16.612], [-5.205, -9.973, 16.624], [-3.671, -7.926, 16.557], [-3.691, -3.808, 16.594], [-3.694, -12.007, 16.587], [-0.635, -7.932, 16.555], [-0.646, -3.802, 16.586], [-0.669, -12.005, 16.583], [-2.163, -3.804, 18.758], [-2.167, -12.027, 18.738], [-2.161, -7.903, 18.698], [-5.202, -3.804, 18.76], [-5.206, -12.024, 18.744], [-5.199, -7.904, 18.699], [-3.677, -5.848, 18.73], [-3.686, -1.788, 18.758], [-3.683, -9.969, 18.71], [-0.639, -5.848, 18.728], [-0.646, -1.787, 18.757], [-0.645, -9.969, 18.712], [-2.163, -1.782, 20.916], [-2.164, -9.987, 20.797], [-2.161, -5.819, 20.823], [-5.201, -1.783, 20.917], [-5.202, -9.986, 20.799], [-5.199, -5.819, 20.824], [-3.68, -3.795, 20.98], [-3.683, -12.007, 20.918], [-3.68, -7.91, 20.809], [-0.642, -3.795, 20.98], [-0.644, -12.007, 20.917], [-0.642, -7.91, 20.809]]}, "structure_relaxed_in_r2scan": {"lattice_angstrom": [[-6.077, 0.0, 0.0], [0.0, -12.256, 0.0], [-2.142, -3.777, 37.747]], "species": ["Ga", "Ga", "Rh", "Rh", "Ga", "Ga", "Ga", "Ga", "Rh", "Rh", "Rh", "Rh", "Rh", "Rh", "Rh", "Rh", "Ga", "Ga", "Ga", "Ga", "Ga", "Ga", "O", "O", "O", "O", "Ga", "Ga", "Ga", "Ga", "O", "O", "O", "O", "Ga", "Ga", "Ga", "Ga", "O", "O", "O", "O", "O", "O", "O", "O", "Ga", "Ga", "Ga", "Ga", "O", "O", "O", "O", "Ga", "Ga", "Ga", "Ga", "O", "O", "O", "O", "O", "O", "O", "O", "Ga", "Ga", "Ga", "Ga", "O", "O", "O", "O", "Ga", "Ga", "Ga", "Ga", "O", "O", "O", "O", "O", "O", "O", "O", "Ga", "Ga", "Ga", "Ga", "O", "O", "O", "O", "Ga", "Ga", "Ga", "Ga", "O", "O", "O", "O", "O", "O", "O", "O", "Ga", "Ga", "Ga", "Ga", "O", "O", "O", "O", "Ga", "Ga", "Ga", "Ga", "O", "O", "O", "O", "O", "O", "O", "O", "Ga", "Ga", "Ga", "Ga", "O", "O", "O", "O", "Ga", "Ga", "Ga", "Ga", "O", "O", "O", "O", "O", "O", "O", "O", "Ga", "Ga", "Ga", "Ga", "O", "O", "O", "O", "Ga", "Ga", "Ga", "Ga", "O", "O", "O", "O", "O", "O", "O", "O", "Ga", "Ga", "Ga", "Ga", "O", "O", "O", "Ga", "Ga", "O", "Ga", "Ga", "O", "O", "O", "O", "Ga", "Ga", "Ga", "Ga", "Rh", "Rh", "Ga", "Rh", "Rh", "Rh", "Rh", "Rh", "Rh", "Rh", "Ga", "Ga", "Rh", "Ga", "Ga", "Ga", "Ga", "Rh", "Rh", "Rh", "Rh", "Rh", "Rh", "Ga", "Ga", "Ga", "Ga", "Ga", "Ga", "Rh", "Rh", "Rh", "Rh", "Rh", "Rh", "Ga", "Ga", "Ga", "Ga", "Ga", "Ga", "Rh", "Rh", "Rh", "Rh", "Rh", "Rh", "Ga", "Ga", "Ga", "Ga", "Ga", "Ga"], "cartesian_positions_angstrom": [[-1.52, -2.138, -14.768], [-4.558, -2.138, -14.767], [-3.039, -4.154, -14.941], [-6.077, -4.154, -14.942], [-4.558, -6.161, -14.721], [-1.52, -6.161, -14.72], [-4.559, -10.262, -14.477], [-1.521, -10.262, -14.476], [-3.04, -8.279, -14.655], [-6.078, -8.278, -14.656], [-6.079, -12.244, -14.571], [-3.04, -12.244, -14.57], [-6.078, -2.242, -12.746], [-3.039, -2.242, -12.746], [-3.039, -6.005, -12.725], [-6.078, -6.005, -12.726], [-4.558, -8.054, -12.474], [-1.52, -8.053, -12.473], [-1.52, -0.327, -12.367], [-4.558, -0.327, -12.367], [-1.52, -4.124, -12.206], [-4.558, -4.123, -12.206], [-1.52, -11.899, -10.678], [-4.558, -11.899, -10.678], [-3.039, -6.14, -10.615], [-6.077, -6.139, -10.615], [-6.077, -2.62, -10.294], [-3.039, -2.62, -10.294], [-1.52, -8.861, -10.178], [-4.558, -8.861, -10.178], [-4.558, -3.812, -10.09], [-1.52, -3.812, -10.09], [-3.039, -9.826, -9.735], [-6.077, -9.826, -9.734], [-1.52, -5.75, -9.491], [-4.558, -5.75, -9.491], [-6.077, -11.702, -9.483], [-3.039, -11.702, -9.483], [-6.077, -1.405, -8.876], [-3.039, -1.405, -8.876], [-1.52, -7.593, -8.743], [-4.558, -7.593, -8.743], [-0.0, -5.492, -8.114], [-3.039, -5.492, -8.114], [-4.558, -11.634, -8.082], [-1.52, -11.634, -8.082], [-4.558, -1.267, -7.438], [-1.52, -1.267, -7.438], [-3.039, -7.408, -7.404], [-6.077, -7.408, -7.404], [-1.519, -3.183, -7.186], [-4.558, -3.183, -7.186], [-0.0, -9.306, -7.009], [-3.039, -9.306, -7.009], [-0.0, -4.161, -6.82], [-3.038, -4.161, -6.82], [-1.519, -10.295, -6.777], [-4.558, -10.295, -6.777], [-4.558, -7.009, -6.238], [-3.039, -0.951, -6.273], [-1.519, -7.009, -6.238], [-0.0, -0.951, -6.273], [-4.558, -10.791, -5.009], [-3.038, -4.598, -5.036], [-1.519, -10.791, -5.009], [-0.0, -4.598, -5.036], [-4.557, -7.505, -4.484], [-3.038, -1.377, -4.484], [-1.519, -7.505, -4.484], [0.0, -1.377, -4.484], [-4.557, -2.371, -4.196], [-3.038, -8.498, -4.196], [-1.519, -2.371, -4.196], [0.0, -8.498, -4.196], [-4.557, -4.28, -3.866], [-3.038, -10.408, -3.866], [-1.519, -4.28, -3.866], [0.0, -10.408, -3.866], [-4.557, -6.171, -3.178], [-3.038, -0.043, -3.178], [-1.519, -6.171, -3.178], [0.0, -0.043, -3.178], [-4.557, -10.242, -2.462], [-3.038, -4.115, -2.462], [-1.519, -10.242, -2.462], [0.0, -4.115, -2.462], [-4.557, -12.133, -1.775], [-3.038, -6.005, -1.775], [-1.519, -12.133, -1.775], [0.0, -6.005, -1.775], [-4.557, -1.787, -1.445], [-3.038, -7.915, -1.445], [-1.519, -1.787, -1.445], [0.0, -7.915, -1.445], [-4.557, -8.908, -1.156], [-3.038, -2.78, -1.156], [-1.519, -8.908, -1.156], [0.0, -2.78, -1.156], [-4.557, -5.652, -0.616], [-3.038, -11.78, -0.616], [-1.519, -5.652, -0.616], [0.0, -11.78, -0.616], [-4.557, -9.376, 0.616], [-3.038, -3.248, 0.616], [-1.519, -9.376, 0.616], [0.0, -3.248, 0.616], [-4.557, -6.119, 1.156], [-3.038, -12.247, 1.156], [-1.519, -6.119, 1.156], [0.0, -12.247, 1.156], [-4.557, -0.985, 1.445], [-3.038, -7.113, 1.445], [-1.519, -0.985, 1.445], [0.0, -7.113, 1.445], [-4.557, -2.894, 1.775], [-3.038, -9.022, 1.775], [-1.519, -2.894, 1.775], [0.0, -9.022, 1.775], [-4.557, -4.785, 2.462], [-3.038, -10.913, 2.462], [-1.519, -4.785, 2.462], [0.0, -10.913, 2.462], [-4.557, -8.857, 3.178], [-3.038, -2.729, 3.178], [-1.519, -8.857, 3.178], [0.0, -2.729, 3.178], [-4.557, -10.747, 3.866], [-3.038, -4.619, 3.866], [-1.519, -10.747, 3.866], [0.0, -4.619, 3.866], [-4.557, -0.401, 4.196], [-3.038, -6.529, 4.196], [-1.519, -0.401, 4.196], [0.0, -6.529, 4.196], [-4.557, -7.522, 4.484], [-3.038, -1.394, 4.484], [-1.519, -7.522, 4.484], [0.0, -1.394, 4.484], [-4.56, -4.245, 5.008], [-3.041, -10.395, 5.03], [-1.52, -4.244, 5.009], [-0.0, -10.402, 5.036], [-4.569, -8.026, 6.267], [-3.044, -1.796, 6.258], [-1.534, -8.027, 6.268], [-0.001, -1.797, 6.26], [-4.565, -4.758, 6.765], [-1.526, -4.76, 6.765], [-3.045, -10.816, 6.815], [-6.084, -10.824, 6.827], [-3.047, -5.758, 6.996], [-6.084, -5.758, 7.002], [-1.53, -11.803, 7.122], [-4.561, -11.796, 7.153], [-1.514, -1.444, 7.393], [-4.566, -1.441, 7.401], [-0.021, -7.652, 7.449], [-3.063, -7.649, 7.455], [-4.563, -3.357, 8.003], [-1.526, -3.359, 8.004], [-6.097, -9.537, 8.184], [-3.07, -9.549, 8.195], [-3.026, -1.332, 8.795], [-6.07, -1.318, 8.843], [-1.575, -7.474, 8.842], [-4.609, -7.474, 8.843], [-3.023, -3.233, 9.337], [-6.061, -3.208, 9.348], [-1.609, -9.386, 9.589], [-4.661, -9.396, 9.594], [-3.112, -5.105, 9.571], [-0.074, -5.089, 9.582], [-1.461, -11.285, 9.969], [-1.596, -6.051, 10.107], [-4.637, -6.051, 10.106], [-4.548, -11.306, 10.092], [-2.952, -0.096, 10.188], [-6.083, -0.162, 10.438], [-4.512, -2.983, 10.622], [-1.496, -2.989, 10.634], [-0.148, -9.015, 10.779], [-3.192, -9.043, 10.794], [-0.447, -7.865, 12.201], [-3.49, -7.87, 12.204], [-0.712, -3.842, 12.252], [-3.719, -3.812, 12.256], [-2.163, -1.56, 12.253], [-5.221, -1.675, 12.328], [-3.777, -11.966, 12.541], [-2.022, -5.91, 12.521], [-5.053, -5.896, 12.52], [-2.106, -8.046, 14.437], [-5.169, -8.032, 14.442], [-2.122, -3.802, 14.492], [-5.177, -3.815, 14.513], [-2.184, -11.973, 14.523], [-0.646, -1.724, 14.303], [-0.62, -10.037, 14.242], [-5.204, -11.986, 14.531], [-3.655, -1.808, 14.396], [-3.665, -9.978, 14.393], [-0.578, -5.9, 14.52], [-3.614, -5.898, 14.521], [-2.129, -5.879, 16.621], [-2.14, -1.806, 16.617], [-2.137, -9.981, 16.636], [-5.167, -5.883, 16.629], [-5.185, -1.799, 16.626], [-5.175, -9.985, 16.632], [-3.647, -7.948, 16.553], [-3.661, -3.82, 16.597], [-3.665, -12.025, 16.597], [-0.61, -7.96, 16.549], [-0.619, -3.813, 16.588], [-0.636, -12.021, 16.603], [-2.142, -3.825, 18.757], [-2.145, -12.046, 18.747], [-2.139, -7.917, 18.713], [-5.181, -3.826, 18.759], [-5.179, -12.042, 18.751], [-5.179, -7.921, 18.713], [-3.658, -5.865, 18.744], [-3.663, -1.807, 18.77], [-3.66, -9.99, 18.722], [-0.62, -5.865, 18.742], [-0.623, -1.804, 18.776], [-0.622, -9.991, 18.727], [-2.144, -1.803, 20.922], [-2.144, -10.018, 20.817], [-2.142, -5.827, 20.836], [-5.181, -1.803, 20.923], [-5.18, -10.016, 20.82], [-5.182, -5.829, 20.836], [-3.662, -3.811, 21.003], [-3.663, -12.033, 20.95], [-3.661, -7.935, 20.826], [-0.624, -3.81, 21.003], [-0.624, -12.032, 20.95], [-0.623, -7.935, 20.827]]}}, {"contact_face": "(100)", "contact_strains_percent": [5.3, -1.9], "area_angstrom2": 74.5, "formula": "Ga104O96Rh32", "electron_barrier_eV": 1.57, "hole_barrier_eV": 2.62, "interface_energy_J_per_m2": 1.49, "k_mesh": [4, 2, 1], "largest_force_eV_per_angstrom": 0.226, "relaxation_settled": true, "thickest_mixed_layer_angstrom": 0.0, "contact_atoms": 72, "contact_atoms_over_3.6_angstrom_from_the_semiconductors": 54, "structure_from_the_learned_potential": {"lattice_angstrom": [[-1.519, 6.128, 0.0], [-12.153, 0.0, 0.0], [1.196, 1.601, 36.913]], "species": ["Ga", "Ga", "Ga", "Ga", "Ga", "Ga", "Ga", "Ga", "Rh", "Rh", "Rh", "Rh", "Rh", "Rh", "Rh", "Rh", "Ga", "Ga", "Ga", "Ga", "Ga", "Ga", "Ga", "Ga", "O", "O", "O", "O", "Ga", "Ga", "Ga", "Ga", "O", "O", "O", "O", "Ga", "Ga", "Ga", "Ga", "O", "O", "O", "O", "O", "O", "O", "O", "Ga", "Ga", "Ga", "Ga", "O", "O", "O", "O", "Ga", "Ga", "Ga", "Ga", "O", "O", "O", "O", "O", "O", "O", "O", "Ga", "Ga", "Ga", "Ga", "O", "O", "O", "O", "Ga", "Ga", "Ga", "Ga", "O", "O", "O", "O", "O", "O", "O", "O", "Ga", "Ga", "Ga", "Ga", "O", "O", "O", "O", "Ga", "Ga", "Ga", "Ga", "O", "O", "O", "O", "O", "O", "O", "O", "Ga", "Ga", "Ga", "Ga", "O", "O", "O", "O", "Ga", "Ga", "Ga", "Ga", "O", "O", "O", "O", "O", "O", "O", "O", "Ga", "Ga", "Ga", "Ga", "O", "O", "O", "O", "Ga", "Ga", "Ga", "Ga", "O", "O", "O", "O", "O", "O", "O", "O", "Ga", "Ga", "Ga", "Ga", "O", "O", "O", "O", "Ga", "Ga", "Ga", "Ga", "O", "O", "O", "O", "O", "O", "O", "O", "Ga", "Ga", "Ga", "Ga", "O", "O", "O", "O", "Ga", "Ga", "Ga", "Ga", "O", "O", "O", "O", "Ga", "Ga", "Ga", "Ga", "Ga", "Ga", "Ga", "Ga", "Rh", "Rh", "Rh", "Rh", "Rh", "Rh", "Rh", "Rh", "Ga", "Ga", "Ga", "Ga", "Ga", "Ga", "Ga", "Ga", "Rh", "Rh", "Rh", "Rh", "Rh", "Rh", "Rh", "Rh", "Ga", "Ga", "Ga", "Ga", "Ga", "Ga", "Ga", "Ga", "Rh", "Rh", "Rh", "Rh", "Rh", "Rh", "Rh", "Rh"], "cartesian_positions_angstrom": [[-10.284, 0.153, -15.534], [-7.419, 0.859, -15.517], [-4.58, 1.643, -15.504], [-2.534, 5.5, -15.5], [-1.756, 2.449, -15.482], [-11.056, 3.2, -15.476], [-5.341, 4.666, -15.47], [-8.187, 3.87, -15.46], [-9.984, 5.097, -14.083], [-12.863, 4.5, -14.051], [-7.126, 5.71, -14.05], [-2.822, 0.517, -14.032], [-3.528, 3.583, -13.993], [-12.127, 1.357, -14.003], [-9.228, 1.967, -13.99], [-6.321, 2.573, -13.918], [-11.0, 3.324, -12.551], [-1.666, 2.622, -12.546], [-10.372, 0.196, -12.528], [-8.154, 3.941, -12.518], [-7.495, 0.738, -12.51], [-2.622, 5.717, -12.473], [-4.603, 1.29, -12.446], [-5.341, 4.62, -12.395], [-4.533, 0.322, -10.796], [-7.565, 0.228, -10.724], [-10.574, 0.094, -10.694], [-1.443, 0.038, -10.694], [-4.636, 3.477, -10.196], [-7.675, 3.398, -10.163], [-1.521, 3.293, -10.126], [-10.672, 3.31, -10.123], [-6.121, 2.401, -9.89], [-3.135, 2.403, -9.841], [-9.139, 2.336, -9.745], [-12.173, 2.296, -9.675], [-3.033, 0.491, -9.515], [-6.071, 0.508, -9.502], [-12.114, 0.403, -9.493], [-9.087, 0.442, -9.49], [-7.585, 4.739, -8.852], [-10.609, 4.684, -8.837], [-1.502, 4.657, -8.838], [-4.583, 4.747, -8.829], [-1.538, 0.615, -8.121], [-4.57, 0.644, -8.126], [-7.588, 0.618, -8.105], [-10.628, 0.581, -8.094], [-6.087, 4.872, -7.416], [-9.112, 4.852, -7.41], [-3.047, 4.857, -7.407], [-12.144, 4.834, -7.395], [-6.081, 2.956, -7.124], [-3.032, 2.949, -7.116], [-9.115, 2.947, -7.075], [-12.144, 2.941, -7.05], [-10.627, 1.933, -6.793], [-1.517, 1.948, -6.796], [-4.56, 1.973, -6.803], [-7.594, 1.957, -6.794], [-1.526, 5.217, -6.268], [-10.628, 5.223, -6.261], [-7.596, 5.223, -6.264], [-4.566, 5.22, -6.264], [-10.632, 1.469, -5.023], [-7.592, 1.482, -5.029], [-4.558, 1.49, -5.038], [-1.523, 1.475, -5.029], [-1.519, 4.751, -4.484], [-10.634, 4.751, -4.484], [-7.596, 4.751, -4.484], [-4.557, 4.751, -4.484], [-12.153, 3.757, -4.196], [-9.115, 3.757, -4.196], [-6.076, 3.757, -4.196], [-3.038, 3.757, -4.196], [-12.153, 1.848, -3.866], [-9.115, 1.848, -3.866], [-6.076, 1.848, -3.866], [-3.038, 1.848, -3.866], [-1.519, 6.085, -3.178], [-10.634, 6.085, -3.178], [-7.596, 6.085, -3.178], [-4.557, 6.085, -3.178], [-10.634, 2.013, -2.462], [-7.596, 2.013, -2.462], [-4.557, 2.013, -2.462], [-1.519, 2.013, -2.462], [-10.634, 0.123, -1.775], [-7.596, 0.123, -1.775], [-4.557, 0.123, -1.775], [-1.519, 0.123, -1.775], [-12.153, 4.341, -1.445], [-9.115, 4.341, -1.445], [-6.076, 4.341, -1.445], [-3.038, 4.341, -1.445], [-10.634, 3.348, -1.156], [-7.596, 3.348, -1.156], [-4.557, 3.348, -1.156], [-1.519, 3.348, -1.156], [-12.153, 0.476, -0.616], [-9.115, 0.476, -0.616], [-6.076, 0.476, -0.616], [-3.038, 0.476, -0.616], [-10.634, 2.88, 0.616], [-7.596, 2.88, 0.616], [-4.557, 2.88, 0.616], [-1.519, 2.88, 0.616], [-12.153, 0.008, 1.156], [-9.115, 0.008, 1.156], [-6.076, 0.008, 1.156], [-3.038, 0.008, 1.156], [-12.153, 5.143, 1.445], [-9.115, 5.143, 1.445], [-6.076, 5.143, 1.445], [-3.038, 5.143, 1.445], [-12.153, 3.233, 1.775], [-9.115, 3.233, 1.775], [-6.076, 3.233, 1.775], [-3.038, 3.233, 1.775], [-12.153, 1.343, 2.462], [-9.115, 1.343, 2.462], [-6.076, 1.343, 2.462], [-3.038, 1.343, 2.462], [-10.634, 3.399, 3.178], [-7.596, 3.399, 3.178], [-4.557, 3.399, 3.178], [-1.519, 3.399, 3.178], [-10.634, 1.509, 3.866], [-7.596, 1.509, 3.866], [-4.557, 1.509, 3.866], [-1.519, 1.509, 3.866], [-12.153, 5.727, 4.196], [-9.115, 5.727, 4.196], [-6.076, 5.727, 4.196], [-3.038, 5.727, 4.196], [-10.634, 4.734, 4.484], [-7.596, 4.734, 4.484], [-4.557, 4.734, 4.484], [-1.519, 4.734, 4.484], [-12.15, 1.882, 5.03], [-9.114, 1.867, 5.037], [-6.08, 1.876, 5.029], [-3.04, 1.889, 5.024], [-10.628, 4.265, 6.263], [-7.595, 4.261, 6.263], [-4.564, 4.263, 6.262], [-1.514, 4.269, 6.269], [-6.077, 1.398, 6.793], [-9.111, 1.383, 6.801], [-12.154, 1.411, 6.798], [-3.044, 1.426, 6.794], [-1.527, 0.417, 7.052], [-4.555, 0.409, 7.074], [-10.64, 0.407, 7.111], [-7.59, 0.398, 7.118], [-3.048, 4.651, 7.396], [-12.145, 4.628, 7.408], [-6.081, 4.632, 7.41], [-9.106, 4.61, 7.413], [-3.045, 2.778, 8.095], [-6.084, 2.737, 8.102], [-9.102, 2.713, 8.121], [-12.136, 2.743, 8.123], [-10.611, 4.738, 8.828], [-4.583, 4.8, 8.838], [-1.541, 4.83, 8.841], [-7.605, 4.743, 8.848], [-4.588, 2.913, 9.49], [-7.603, 2.844, 9.499], [-1.562, 2.956, 9.496], [-10.641, 2.868, 9.516], [-1.499, 1.061, 9.678], [-4.532, 1.019, 9.743], [-10.539, 0.954, 9.83], [-7.547, 0.95, 9.878], [-2.998, 0.047, 10.12], [-12.148, 0.07, 10.125], [-7.515, 6.085, 10.154], [-10.555, 6.012, 10.191], [-3.103, 3.26, 10.696], [-12.234, 3.325, 10.698], [-6.111, 3.125, 10.724], [-9.135, 3.026, 10.782], [-9.872, 4.92, 12.411], [-9.08, 2.096, 12.439], [-12.575, 3.776, 12.473], [-6.191, 2.626, 12.508], [-7.047, 5.554, 12.514], [-3.315, 3.177, 12.528], [-12.015, 0.736, 12.546], [-2.682, 0.046, 12.551], [-7.369, 0.798, 13.93], [-4.46, 1.398, 13.996], [-1.562, 2.005, 14.003], [-11.686, 5.902, 14.024], [-10.866, 2.839, 14.037], [-8.084, 3.789, 14.055], [-2.344, 4.992, 14.06], [-5.223, 4.397, 14.085], [-7.022, 5.626, 15.465], [-9.869, 4.824, 15.48], [-2.634, 0.166, 15.481], [-11.938, 0.919, 15.492], [-12.676, 3.985, 15.507], [-9.11, 1.724, 15.51], [-6.269, 2.512, 15.522], [-3.404, 3.21, 15.538], [-11.656, 5.933, 16.998], [-10.903, 2.862, 17.008], [-1.596, 2.078, 16.983], [-4.449, 1.319, 16.986], [-7.296, 0.57, 16.96], [-2.347, 5.166, 17.008], [-5.2, 4.408, 17.028], [-8.055, 3.651, 17.004], [-9.86, 4.784, 18.456], [-9.094, 1.726, 18.457], [-11.941, 0.955, 18.466], [-2.636, 0.184, 18.465], [-7.008, 5.548, 18.459], [-12.708, 4.011, 18.455], [-3.402, 3.241, 18.461], [-6.248, 2.484, 18.458], [-11.671, 5.929, 19.913], [-10.902, 2.889, 19.936], [-1.594, 2.106, 19.911], [-4.443, 1.319, 19.913], [-7.297, 0.561, 19.888], [-2.362, 5.163, 19.927], [-5.201, 4.399, 19.956], [-8.048, 3.649, 19.931]]}, "structure_relaxed_in_r2scan": {"lattice_angstrom": [[-1.519, 6.128, 0.0], [-12.153, 0.0, 0.0], [1.166, 1.591, 36.977]], "species": ["Ga", "Ga", "Ga", "Ga", "Ga", "Ga", "Ga", "Ga", "Rh", "Rh", "Rh", "Rh", "Rh", "Rh", "Rh", "Rh", "Ga", "Ga", "Ga", "Ga", "Ga", "Ga", "Ga", "Ga", "O", "O", "O", "O", "Ga", "Ga", "Ga", "Ga", "O", "O", "O", "O", "Ga", "Ga", "Ga", "Ga", "O", "O", "O", "O", "O", "O", "O", "O", "Ga", "Ga", "Ga", "Ga", "O", "O", "O", "O", "Ga", "Ga", "Ga", "Ga", "O", "O", "O", "O", "O", "O", "O", "O", "Ga", "Ga", "Ga", "Ga", "O", "O", "O", "O", "Ga", "Ga", "Ga", "Ga", "O", "O", "O", "O", "O", "O", "O", "O", "Ga", "Ga", "Ga", "Ga", "O", "O", "O", "O", "Ga", "Ga", "Ga", "Ga", "O", "O", "O", "O", "O", "O", "O", "O", "Ga", "Ga", "Ga", "Ga", "O", "O", "O", "O", "Ga", "Ga", "Ga", "Ga", "O", "O", "O", "O", "O", "O", "O", "O", "Ga", "Ga", "Ga", "Ga", "O", "O", "O", "O", "Ga", "Ga", "Ga", "Ga", "O", "O", "O", "O", "O", "O", "O", "O", "Ga", "Ga", "Ga", "Ga", "O", "O", "O", "O", "Ga", "Ga", "Ga", "Ga", "O", "O", "O", "O", "O", "O", "O", "O", "Ga", "Ga", "Ga", "Ga", "O", "O", "O", "O", "Ga", "Ga", "Ga", "Ga", "O", "O", "O", "O", "Ga", "Ga", "Ga", "Ga", "Ga", "Ga", "Ga", "Ga", "Rh", "Rh", "Rh", "Rh", "Rh", "Rh", "Rh", "Rh", "Ga", "Ga", "Ga", "Ga", "Ga", "Ga", "Ga", "Ga", "Rh", "Rh", "Rh", "Rh", "Rh", "Rh", "Rh", "Rh", "Ga", "Ga", "Ga", "Ga", "Ga", "Ga", "Ga", "Ga", "Rh", "Rh", "Rh", "Rh", "Rh", "Rh", "Rh", "Rh"], "cartesian_positions_angstrom": [[-10.267, 0.167, -15.539], [-7.385, 0.845, -15.524], [-4.552, 1.661, -15.541], [-2.514, 5.528, -15.526], [-1.732, 2.451, -15.503], [-11.043, 3.21, -15.482], [-5.324, 4.693, -15.498], [-8.155, 3.868, -15.469], [-9.968, 5.102, -14.068], [-12.841, 4.544, -14.056], [-7.106, 5.69, -14.048], [-2.812, 0.567, -14.061], [-3.486, 3.643, -14.111], [-12.111, 1.401, -13.988], [-9.2, 1.968, -14.0], [-6.281, 2.544, -13.949], [-10.997, 3.324, -12.543], [-1.694, 2.74, -12.537], [-10.378, 0.204, -12.524], [-8.11, 3.913, -12.518], [-7.467, 0.736, -12.507], [-2.647, 5.751, -12.508], [-4.584, 1.202, -12.436], [-5.252, 4.417, -12.41], [-4.556, 0.333, -10.761], [-7.567, 0.245, -10.724], [-10.57, 0.099, -10.698], [-1.447, 0.014, -10.708], [-4.667, 3.486, -10.172], [-7.698, 3.407, -10.168], [-1.544, 3.263, -10.145], [-10.7, 3.301, -10.134], [-6.152, 2.412, -9.83], [-3.166, 2.4, -9.791], [-9.159, 2.338, -9.731], [-12.185, 2.277, -9.652], [-3.047, 0.494, -9.508], [-6.081, 0.523, -9.486], [-12.121, 0.392, -9.499], [-9.092, 0.449, -9.487], [-7.602, 4.743, -8.831], [-10.616, 4.683, -8.828], [-1.507, 4.65, -8.833], [-4.595, 4.757, -8.795], [-1.548, 0.613, -8.115], [-4.585, 0.646, -8.102], [-7.601, 0.623, -8.093], [-10.632, 0.579, -8.087], [-6.092, 4.883, -7.414], [-9.117, 4.856, -7.42], [-3.049, 4.861, -7.416], [-12.148, 4.836, -7.41], [-6.084, 2.968, -7.082], [-3.034, 2.957, -7.076], [-9.12, 2.953, -7.053], [-12.146, 2.945, -7.026], [-10.63, 1.934, -6.801], [-1.518, 1.949, -6.803], [-4.563, 1.979, -6.8], [-7.597, 1.964, -6.797], [-1.526, 5.216, -6.26], [-10.633, 5.217, -6.254], [-7.604, 5.222, -6.252], [-4.565, 5.223, -6.25], [-10.632, 1.482, -5.018], [-7.593, 1.494, -5.021], [-4.559, 1.5, -5.025], [-1.522, 1.488, -5.023], [-1.519, 4.751, -4.484], [-10.634, 4.751, -4.484], [-7.596, 4.751, -4.484], [-4.557, 4.751, -4.484], [-12.153, 3.757, -4.196], [-9.115, 3.757, -4.196], [-6.076, 3.757, -4.196], [-3.038, 3.757, -4.196], [-12.153, 1.848, -3.866], [-9.115, 1.848, -3.866], [-6.076, 1.848, -3.866], [-3.038, 1.848, -3.866], [-1.519, 6.085, -3.178], [-10.634, 6.085, -3.178], [-7.596, 6.085, -3.178], [-4.557, 6.085, -3.178], [-10.634, 2.013, -2.462], [-7.596, 2.013, -2.462], [-4.557, 2.013, -2.462], [-1.519, 2.013, -2.462], [-10.634, 0.123, -1.775], [-7.596, 0.123, -1.775], [-4.557, 0.123, -1.775], [-1.519, 0.123, -1.775], [-12.153, 4.341, -1.445], [-9.115, 4.341, -1.445], [-6.076, 4.341, -1.445], [-3.038, 4.341, -1.445], [-10.634, 3.348, -1.156], [-7.596, 3.348, -1.156], [-4.557, 3.348, -1.156], [-1.519, 3.348, -1.156], [-12.153, 0.476, -0.616], [-9.115, 0.476, -0.616], [-6.076, 0.476, -0.616], [-3.038, 0.476, -0.616], [-10.634, 2.88, 0.616], [-7.596, 2.88, 0.616], [-4.557, 2.88, 0.616], [-1.519, 2.88, 0.616], [-12.153, 0.008, 1.156], [-9.115, 0.008, 1.156], [-6.076, 0.008, 1.156], [-3.038, 0.008, 1.156], [-12.153, 5.143, 1.445], [-9.115, 5.143, 1.445], [-6.076, 5.143, 1.445], [-3.038, 5.143, 1.445], [-12.153, 3.233, 1.775], [-9.115, 3.233, 1.775], [-6.076, 3.233, 1.775], [-3.038, 3.233, 1.775], [-12.153, 1.343, 2.462], [-9.115, 1.343, 2.462], [-6.076, 1.343, 2.462], [-3.038, 1.343, 2.462], [-10.634, 3.399, 3.178], [-7.596, 3.399, 3.178], [-4.557, 3.399, 3.178], [-1.519, 3.399, 3.178], [-10.634, 1.509, 3.866], [-7.596, 1.509, 3.866], [-4.557, 1.509, 3.866], [-1.519, 1.509, 3.866], [-12.153, 5.727, 4.196], [-9.115, 5.727, 4.196], [-6.076, 5.727, 4.196], [-3.038, 5.727, 4.196], [-10.634, 4.734, 4.484], [-7.596, 4.734, 4.484], [-4.557, 4.734, 4.484], [-1.519, 4.734, 4.484], [-12.15, 1.869, 5.022], [-9.114, 1.856, 5.024], [-6.079, 1.863, 5.02], [-3.04, 1.875, 5.017], [-10.628, 4.263, 6.25], [-7.589, 4.264, 6.252], [-4.559, 4.268, 6.253], [-1.513, 4.27, 6.26], [-6.076, 1.393, 6.795], [-9.11, 1.378, 6.798], [-12.154, 1.409, 6.803], [-3.043, 1.424, 6.8], [-1.527, 0.413, 7.026], [-4.553, 0.405, 7.051], [-10.639, 0.401, 7.075], [-7.588, 0.389, 7.08], [-3.045, 4.65, 7.409], [-12.144, 4.625, 7.415], [-6.075, 4.63, 7.418], [-9.101, 4.603, 7.412], [-3.041, 2.779, 8.085], [-6.073, 2.735, 8.091], [-9.09, 2.712, 8.099], [-12.127, 2.745, 8.114], [-10.599, 4.73, 8.794], [-4.577, 4.803, 8.826], [-1.534, 4.836, 8.832], [-7.592, 4.743, 8.828], [-4.584, 2.909, 9.484], [-7.594, 2.837, 9.482], [-1.554, 2.966, 9.498], [-10.628, 2.866, 9.505], [-1.489, 1.081, 9.651], [-4.516, 1.021, 9.727], [-10.51, 0.96, 9.788], [-7.524, 0.948, 9.825], [-2.976, 0.058, 10.129], [-12.131, 0.094, 10.144], [-7.498, 6.081, 10.163], [-10.529, 6.004, 10.168], [-3.106, 3.259, 10.694], [-12.229, 3.345, 10.706], [-6.11, 3.115, 10.72], [-9.12, 3.029, 10.757], [-9.938, 5.066, 12.404], [-9.09, 2.158, 12.431], [-12.553, 3.748, 12.504], [-6.211, 2.627, 12.503], [-7.085, 5.578, 12.512], [-3.3, 3.159, 12.52], [-11.98, 0.639, 12.532], [-2.681, 0.039, 12.538], [-7.398, 0.817, 13.938], [-4.478, 1.396, 13.994], [-1.568, 1.964, 13.982], [-11.709, 5.842, 14.1], [-10.867, 2.794, 14.052], [-8.093, 3.802, 14.042], [-2.356, 4.952, 14.044], [-5.231, 4.389, 14.062], [-7.041, 5.626, 15.46], [-9.873, 4.801, 15.491], [-2.635, 0.155, 15.472], [-11.944, 0.912, 15.493], [-12.684, 3.965, 15.516], [-9.125, 1.704, 15.53], [-6.292, 2.519, 15.514], [-3.409, 3.2, 15.528], [-11.656, 5.929, 17.054], [-10.908, 2.861, 17.036], [-1.597, 2.084, 16.984], [-4.45, 1.318, 16.989], [-7.296, 0.563, 16.989], [-2.355, 5.171, 17.003], [-5.216, 4.399, 17.025], [-8.067, 3.642, 17.025], [-9.863, 4.779, 18.494], [-9.098, 1.718, 18.496], [-11.945, 0.951, 18.483], [-2.645, 0.18, 18.469], [-7.014, 5.543, 18.482], [-12.716, 4.009, 18.481], [-3.41, 3.241, 18.468], [-6.254, 2.479, 18.482], [-11.672, 5.916, 19.961], [-10.911, 2.875, 19.98], [-1.6, 2.099, 19.927], [-4.44, 1.316, 19.939], [-7.291, 0.558, 19.939], [-2.372, 5.16, 19.911], [-5.212, 4.396, 19.975], [-8.058, 3.64, 19.976]]}}, {"contact_face": "(100)", "contact_strains_percent": [-1.8, -6.6], "area_angstrom2": 74.5, "formula": "Ga109O96Rh36", "electron_barrier_eV": 1.15, "hole_barrier_eV": 3.04, "interface_energy_J_per_m2": 1.32, "k_mesh": [4, 2, 1], "largest_force_eV_per_angstrom": 0.114, "relaxation_settled": true, "thickest_mixed_layer_angstrom": 0.0, "contact_atoms": 81, "contact_atoms_over_3.6_angstrom_from_the_semiconductors": 59, "structure_from_the_learned_potential": {"lattice_angstrom": [[-1.519, 6.128, 0.0], [-12.153, 0.0, 0.0], [3.925, -2.749, 37.842]], "species": ["Ga", "Ga", "Ga", "Ga", "Ga", "Ga", "Ga", "Ga", "Ga", "Rh", "Rh", "Rh", "Rh", "Rh", "Rh", "Rh", "Rh", "Rh", "Ga", "Ga", "Ga", "Ga", "Ga", "Ga", "Ga", "Ga", "Ga", "O", "O", "O", "O", "Ga", "Ga", "Ga", "Ga", "O", "O", "O", "O", "Ga", "Ga", "Ga", "Ga", "O", "O", "O", "O", "O", "O", "O", "O", "Ga", "Ga", "Ga", "Ga", "O", "O", "O", "O", "Ga", "Ga", "Ga", "Ga", "O", "O", "O", "O", "O", "O", "O", "O", "Ga", "Ga", "Ga", "Ga", "O", "O", "O", "O", "Ga", "Ga", "Ga", "Ga", "O", "O", "O", "O", "O", "O", "O", "O", "Ga", "Ga", "Ga", "Ga", "O", "O", "O", "O", "Ga", "Ga", "Ga", "Ga", "O", "O", "O", "O", "O", "O", "O", "O", "Ga", "Ga", "Ga", "Ga", "O", "O", "O", "O", "Ga", "Ga", "Ga", "Ga", "O", "O", "O", "O", "O", "O", "O", "O", "Ga", "Ga", "Ga", "Ga", "O", "O", "O", "O", "Ga", "Ga", "Ga", "Ga", "O", "O", "O", "O", "O", "O", "O", "O", "Ga", "Ga", "Ga", "Ga", "O", "O", "O", "O", "Ga", "Ga", "Ga", "Ga", "O", "O", "O", "O", "O", "O", "O", "O", "Ga", "Ga", "Ga", "Ga", "O", "O", "O", "O", "Ga", "Ga", "Ga", "Ga", "O", "O", "O", "O", "Ga", "Ga", "Ga", "Ga", "Ga", "Ga", "Ga", "Ga", "Ga", "Rh", "Rh", "Rh", "Rh", "Rh", "Rh", "Rh", "Rh", "Rh", "Ga", "Ga", "Ga", "Ga", "Ga", "Ga", "Ga", "Ga", "Ga", "Rh", "Rh", "Rh", "Rh", "Rh", "Rh", "Rh", "Rh", "Rh", "Ga", "Ga", "Ga", "Ga", "Ga", "Ga", "Ga", "Ga", "Ga", "Rh", "Rh", "Rh", "Rh", "Rh", "Rh", "Rh", "Rh", "Rh"], "cartesian_positions_angstrom": [[-3.586, 5.821, -15.749], [-10.644, 1.667, -15.744], [-12.838, 5.104, -15.75], [-1.39, 2.372, -15.74], [-7.78, 0.997, -15.725], [-4.929, 0.346, -15.716], [-9.948, 4.375, -15.725], [-4.264, 3.048, -15.706], [-7.113, 3.704, -15.685], [-2.512, 4.135, -14.23], [-11.76, 3.368, -14.203], [-5.361, 4.8, -14.134], [-11.044, 6.05, -14.132], [-8.22, 5.397, -14.108], [-0.249, 0.675, -14.084], [-8.896, 2.625, -14.036], [-6.018, 2.006, -14.021], [-3.128, 1.39, -14.032], [-1.392, 2.536, -12.592], [-4.278, 3.19, -12.537], [-10.646, 1.536, -12.516], [-7.166, 3.766, -12.507], [-4.84, 0.338, -12.502], [-3.471, 5.847, -12.506], [-12.802, 5.075, -12.476], [-7.734, 0.9, -12.483], [-10.058, 4.32, -12.487], [-10.766, 0.246, -10.967], [-7.64, 0.275, -10.725], [-1.608, 0.055, -10.711], [-4.615, 0.163, -10.68], [-10.577, 3.452, -10.19], [-1.475, 3.33, -10.186], [-7.534, 3.384, -10.135], [-4.507, 3.31, -10.111], [-9.101, 2.37, -9.865], [-12.067, 2.353, -9.857], [-6.05, 2.355, -9.696], [-2.971, 2.328, -9.702], [-12.188, 0.455, -9.547], [-3.066, 0.43, -9.481], [-6.096, 0.469, -9.465], [-9.102, 0.511, -9.462], [-1.48, 4.701, -8.903], [-10.652, 4.754, -8.854], [-7.63, 4.718, -8.819], [-4.565, 4.68, -8.818], [-10.632, 0.626, -8.172], [-1.49, 0.596, -8.122], [-7.607, 0.63, -8.088], [-4.552, 0.604, -8.084], [-12.157, 4.848, -7.431], [-3.04, 4.848, -7.406], [-6.074, 4.853, -7.389], [-9.116, 4.862, -7.393], [-9.125, 2.946, -7.125], [-12.16, 2.939, -7.133], [-3.035, 2.951, -7.066], [-6.076, 2.958, -7.05], [-10.643, 1.949, -6.816], [-1.52, 1.941, -6.805], [-4.556, 1.953, -6.784], [-7.6, 1.972, -6.779], [-1.51, 5.214, -6.28], [-10.646, 5.214, -6.271], [-7.6, 5.222, -6.257], [-4.55, 5.232, -6.258], [-10.635, 1.482, -5.047], [-7.601, 1.475, -5.026], [-4.558, 1.469, -5.023], [-1.515, 1.477, -5.036], [-1.519, 4.751, -4.484], [-10.634, 4.751, -4.484], [-7.596, 4.751, -4.484], [-4.557, 4.751, -4.484], [-12.153, 3.757, -4.196], [-9.115, 3.757, -4.196], [-6.076, 3.757, -4.196], [-3.038, 3.757, -4.196], [-12.153, 1.848, -3.866], [-9.115, 1.848, -3.866], [-6.076, 1.848, -3.866], [-3.038, 1.848, -3.866], [-1.519, 6.085, -3.178], [-10.634, 6.085, -3.178], [-7.596, 6.085, -3.178], [-4.557, 6.085, -3.178], [-10.634, 2.013, -2.462], [-7.596, 2.013, -2.462], [-4.557, 2.013, -2.462], [-1.519, 2.013, -2.462], [-10.634, 0.123, -1.775], [-7.596, 0.123, -1.775], [-4.557, 0.123, -1.775], [-1.519, 0.123, -1.775], [-12.153, 4.341, -1.445], [-9.115, 4.341, -1.445], [-6.076, 4.341, -1.445], [-3.038, 4.341, -1.445], [-10.634, 3.348, -1.156], [-7.596, 3.348, -1.156], [-4.557, 3.348, -1.156], [-1.519, 3.348, -1.156], [-12.153, 0.476, -0.616], [-9.115, 0.476, -0.616], [-6.076, 0.476, -0.616], [-3.038, 0.476, -0.616], [-10.634, 2.88, 0.616], [-7.596, 2.88, 0.616], [-4.557, 2.88, 0.616], [-1.519, 2.88, 0.616], [-12.153, 0.008, 1.156], [-9.115, 0.008, 1.156], [-6.076, 0.008, 1.156], [-3.038, 0.008, 1.156], [-12.153, 5.143, 1.445], [-9.115, 5.143, 1.445], [-6.076, 5.143, 1.445], [-3.038, 5.143, 1.445], [-12.153, 3.233, 1.775], [-9.115, 3.233, 1.775], [-6.076, 3.233, 1.775], [-3.038, 3.233, 1.775], [-12.153, 1.343, 2.462], [-9.115, 1.343, 2.462], [-6.076, 1.343, 2.462], [-3.038, 1.343, 2.462], [-10.634, 3.399, 3.178], [-7.596, 3.399, 3.178], [-4.557, 3.399, 3.178], [-1.519, 3.399, 3.178], [-10.634, 1.509, 3.866], [-7.596, 1.509, 3.866], [-4.557, 1.509, 3.866], [-1.519, 1.509, 3.866], [-12.153, 5.727, 4.196], [-9.115, 5.727, 4.196], [-6.076, 5.727, 4.196], [-3.038, 5.727, 4.196], [-10.634, 4.734, 4.484], [-7.596, 4.734, 4.484], [-4.557, 4.734, 4.484], [-1.519, 4.734, 4.484], [-12.152, 1.888, 5.024], [-9.109, 1.882, 5.026], [-6.076, 1.876, 5.047], [-3.042, 1.882, 5.036], [-10.629, 4.264, 6.257], [-7.585, 4.271, 6.271], [-4.567, 4.27, 6.28], [-1.526, 4.253, 6.258], [-9.11, 1.384, 6.779], [-12.154, 1.403, 6.784], [-3.037, 1.418, 6.806], [-6.067, 1.409, 6.817], [-10.634, 0.398, 7.05], [-1.522, 0.405, 7.064], [-4.55, 0.418, 7.128], [-7.584, 0.411, 7.125], [-9.113, 4.623, 7.393], [-12.155, 4.63, 7.388], [-3.038, 4.636, 7.404], [-6.074, 4.637, 7.431], [-12.158, 2.753, 8.083], [-9.106, 2.726, 8.088], [-3.068, 2.763, 8.122], [-6.08, 2.733, 8.173], [-1.511, 4.805, 8.816], [-10.6, 4.764, 8.817], [-7.58, 4.731, 8.854], [-4.598, 4.785, 8.903], [-7.612, 2.846, 9.46], [-10.616, 2.884, 9.466], [-1.492, 2.927, 9.481], [-4.524, 2.905, 9.55], [-1.579, 1.029, 9.693], [-10.657, 0.998, 9.696], [-4.64, 1.005, 9.84], [-7.608, 0.986, 9.867], [-0.048, 0.047, 10.106], [-10.691, 6.098, 10.129], [-3.078, 0.035, 10.176], [-7.646, 6.038, 10.184], [-12.097, 3.189, 10.681], [-2.949, 3.304, 10.711], [-9.072, 3.075, 10.725], [-5.939, 3.11, 10.974], [-8.168, 5.164, 12.48], [-8.971, 2.45, 12.481], [-5.43, 4.402, 12.484], [-2.604, 3.629, 12.506], [-11.865, 3.013, 12.5], [-11.062, 5.715, 12.5], [-6.062, 1.811, 12.517], [-0.281, 0.165, 12.531], [-3.168, 0.806, 12.586], [-1.431, 1.956, 14.032], [-10.693, 1.343, 14.022], [-7.816, 0.723, 14.043], [-4.309, 2.669, 14.09], [-10.014, 4.08, 14.105], [-7.19, 3.425, 14.133], [-12.874, 4.675, 14.129], [-6.47, 6.106, 14.214], [-3.567, 5.337, 14.232], [-11.117, 5.773, 15.685], [-0.292, 0.3, 15.706], [-8.283, 5.101, 15.728], [-11.782, 3.005, 15.714], [-8.932, 2.354, 15.724], [-3.165, 0.976, 15.741], [-5.39, 4.371, 15.754], [-6.066, 1.682, 15.746], [-2.488, 3.656, 15.749], [-3.605, 5.399, 17.342], [-6.486, 6.089, 17.344], [-7.842, 0.648, 17.323], [-10.698, 1.32, 17.307], [-1.401, 1.99, 17.325], [-4.273, 2.674, 17.338], [-7.158, 3.367, 17.338], [-10.03, 4.052, 17.314], [-12.888, 4.723, 17.31], [-2.503, 3.701, 18.924], [-5.371, 4.381, 18.924], [-8.253, 5.068, 18.918], [-11.127, 5.752, 18.914], [-0.316, 0.3, 18.92], [-3.178, 0.976, 18.927], [-6.053, 1.66, 18.925], [-8.935, 2.347, 18.918], [-11.801, 3.027, 18.918], [-3.61, 5.406, 20.531], [-6.467, 6.078, 20.518], [-7.822, 0.637, 20.499], [-10.702, 1.327, 20.499], [-1.42, 2.003, 20.531], [-4.278, 2.674, 20.526], [-7.151, 3.359, 20.503], [-10.035, 4.052, 20.504], [-12.906, 4.737, 20.515]]}, "structure_relaxed_in_r2scan": {"lattice_angstrom": [[-1.519, 6.128, 0.0], [-12.153, 0.0, 0.0], [3.913, -2.729, 37.885]], "species": ["Ga", "Ga", "Ga", "Ga", "Ga", "Ga", "Ga", "Ga", "Ga", "Rh", "Rh", "Rh", "Rh", "Rh", "Rh", "Rh", "Rh", "Rh", "Ga", "Ga", "Ga", "Ga", "Ga", "Ga", "Ga", "Ga", "Ga", "O", "O", "O", "O", "Ga", "Ga", "Ga", "Ga", "O", "O", "O", "O", "Ga", "Ga", "Ga", "Ga", "O", "O", "O", "O", "O", "O", "O", "O", "Ga", "Ga", "Ga", "Ga", "O", "O", "O", "O", "Ga", "Ga", "Ga", "Ga", "O", "O", "O", "O", "O", "O", "O", "O", "Ga", "Ga", "Ga", "Ga", "O", "O", "O", "O", "Ga", "Ga", "Ga", "Ga", "O", "O", "O", "O", "O", "O", "O", "O", "Ga", "Ga", "Ga", "Ga", "O", "O", "O", "O", "Ga", "Ga", "Ga", "Ga", "O", "O", "O", "O", "O", "O", "O", "O", "Ga", "Ga", "Ga", "Ga", "O", "O", "O", "O", "Ga", "Ga", "Ga", "Ga", "O", "O", "O", "O", "O", "O", "O", "O", "Ga", "Ga", "Ga", "Ga", "O", "O", "O", "O", "Ga", "Ga", "Ga", "Ga", "O", "O", "O", "O", "O", "O", "O", "O", "Ga", "Ga", "Ga", "Ga", "O", "O", "O", "O", "Ga", "Ga", "Ga", "Ga", "O", "O", "O", "O", "O", "O", "O", "O", "Ga", "Ga", "Ga", "Ga", "O", "O", "O", "O", "Ga", "Ga", "Ga", "Ga", "O", "O", "O", "O", "Ga", "Ga", "Ga", "Ga", "Ga", "Ga", "Ga", "Ga", "Ga", "Rh", "Rh", "Rh", "Rh", "Rh", "Rh", "Rh", "Rh", "Rh", "Ga", "Ga", "Ga", "Ga", "Ga", "Ga", "Ga", "Ga", "Ga", "Rh", "Rh", "Rh", "Rh", "Rh", "Rh", "Rh", "Rh", "Rh", "Ga", "Ga", "Ga", "Ga", "Ga", "Ga", "Ga", "Ga", "Ga", "Rh", "Rh", "Rh", "Rh", "Rh", "Rh", "Rh", "Rh", "Rh"], "cartesian_positions_angstrom": [[-3.588, 5.803, -15.741], [-10.635, 1.649, -15.757], [-12.845, 5.092, -15.759], [-1.391, 2.358, -15.75], [-7.761, 0.981, -15.715], [-4.917, 0.327, -15.694], [-9.938, 4.374, -15.739], [-4.261, 3.03, -15.694], [-7.098, 3.699, -15.676], [-2.517, 4.123, -14.237], [-11.761, 3.359, -14.282], [-5.354, 4.784, -14.098], [-11.034, 6.034, -14.101], [-8.213, 5.378, -14.066], [-0.221, 0.661, -14.04], [-8.901, 2.622, -14.08], [-6.015, 1.995, -14.003], [-3.113, 1.379, -13.986], [-1.357, 2.543, -12.624], [-4.266, 3.173, -12.522], [-10.622, 1.542, -12.515], [-7.172, 3.724, -12.5], [-4.837, 0.316, -12.499], [-3.446, 5.828, -12.503], [-12.775, 5.05, -12.469], [-7.742, 0.885, -12.494], [-10.078, 4.26, -12.502], [-10.717, 0.276, -10.897], [-7.642, 0.318, -10.713], [-1.601, 0.042, -10.697], [-4.622, 0.182, -10.668], [-10.572, 3.469, -10.194], [-1.469, 3.341, -10.184], [-7.528, 3.391, -10.137], [-4.497, 3.309, -10.116], [-9.099, 2.402, -9.797], [-12.066, 2.365, -9.846], [-6.042, 2.374, -9.648], [-2.954, 2.33, -9.685], [-12.181, 0.469, -9.538], [-3.064, 0.435, -9.483], [-6.106, 0.488, -9.461], [-9.128, 0.525, -9.482], [-1.485, 4.712, -8.874], [-10.651, 4.765, -8.836], [-7.627, 4.732, -8.801], [-4.564, 4.684, -8.801], [-10.64, 0.638, -8.142], [-1.487, 0.608, -8.111], [-7.613, 0.641, -8.077], [-4.546, 0.616, -8.073], [-12.156, 4.868, -7.436], [-3.039, 4.86, -7.417], [-6.076, 4.867, -7.398], [-9.119, 4.881, -7.404], [-9.126, 2.97, -7.078], [-12.161, 2.956, -7.108], [-3.037, 2.964, -7.046], [-6.079, 2.974, -7.014], [-10.642, 1.968, -6.815], [-1.521, 1.954, -6.809], [-4.559, 1.967, -6.788], [-7.603, 1.984, -6.785], [-1.512, 5.214, -6.267], [-10.647, 5.218, -6.258], [-7.601, 5.231, -6.246], [-4.548, 5.234, -6.248], [-10.636, 1.5, -5.035], [-7.601, 1.492, -5.017], [-4.557, 1.489, -5.015], [-1.516, 1.496, -5.027], [-1.519, 4.751, -4.484], [-10.634, 4.751, -4.484], [-7.596, 4.751, -4.484], [-4.557, 4.751, -4.484], [-12.153, 3.757, -4.196], [-9.115, 3.757, -4.196], [-6.076, 3.757, -4.196], [-3.038, 3.757, -4.196], [-12.153, 1.848, -3.866], [-9.115, 1.848, -3.866], [-6.076, 1.848, -3.866], [-3.038, 1.848, -3.866], [-1.519, 6.085, -3.178], [-10.634, 6.085, -3.178], [-7.596, 6.085, -3.178], [-4.557, 6.085, -3.178], [-10.634, 2.013, -2.462], [-7.596, 2.013, -2.462], [-4.557, 2.013, -2.462], [-1.519, 2.013, -2.462], [-10.634, 0.123, -1.775], [-7.596, 0.123, -1.775], [-4.557, 0.123, -1.775], [-1.519, 0.123, -1.775], [-12.153, 4.341, -1.445], [-9.115, 4.341, -1.445], [-6.076, 4.341, -1.445], [-3.038, 4.341, -1.445], [-10.634, 3.348, -1.156], [-7.596, 3.348, -1.156], [-4.557, 3.348, -1.156], [-1.519, 3.348, -1.156], [-12.153, 0.476, -0.616], [-9.115, 0.476, -0.616], [-6.076, 0.476, -0.616], [-3.038, 0.476, -0.616], [-10.634, 2.88, 0.616], [-7.596, 2.88, 0.616], [-4.557, 2.88, 0.616], [-1.519, 2.88, 0.616], [-12.153, 0.008, 1.156], [-9.115, 0.008, 1.156], [-6.076, 0.008, 1.156], [-3.038, 0.008, 1.156], [-12.153, 5.143, 1.445], [-9.115, 5.143, 1.445], [-6.076, 5.143, 1.445], [-3.038, 5.143, 1.445], [-12.153, 3.233, 1.775], [-9.115, 3.233, 1.775], [-6.076, 3.233, 1.775], [-3.038, 3.233, 1.775], [-12.153, 1.343, 2.462], [-9.115, 1.343, 2.462], [-6.076, 1.343, 2.462], [-3.038, 1.343, 2.462], [-10.634, 3.399, 3.178], [-7.596, 3.399, 3.178], [-4.557, 3.399, 3.178], [-1.519, 3.399, 3.178], [-10.634, 1.509, 3.866], [-7.596, 1.509, 3.866], [-4.557, 1.509, 3.866], [-1.519, 1.509, 3.866], [-12.153, 5.727, 4.196], [-9.115, 5.727, 4.196], [-6.076, 5.727, 4.196], [-3.038, 5.727, 4.196], [-10.634, 4.734, 4.484], [-7.596, 4.734, 4.484], [-4.557, 4.734, 4.484], [-1.519, 4.734, 4.484], [-12.153, 1.867, 5.015], [-9.109, 1.864, 5.018], [-6.074, 1.856, 5.035], [-3.042, 1.861, 5.027], [-10.628, 4.253, 6.246], [-7.582, 4.266, 6.257], [-4.564, 4.27, 6.266], [-1.528, 4.25, 6.248], [-9.107, 1.372, 6.785], [-12.151, 1.389, 6.787], [-3.036, 1.402, 6.808], [-6.067, 1.389, 6.816], [-10.631, 0.381, 7.015], [-1.52, 0.392, 7.045], [-4.549, 0.4, 7.107], [-7.584, 0.386, 7.079], [-9.11, 4.603, 7.404], [-12.153, 4.617, 7.398], [-3.037, 4.623, 7.416], [-6.073, 4.616, 7.436], [-12.162, 2.74, 8.072], [-9.096, 2.715, 8.077], [-3.069, 2.748, 8.11], [-6.07, 2.718, 8.143], [-1.511, 4.799, 8.8], [-10.601, 4.751, 8.801], [-7.578, 4.718, 8.836], [-4.591, 4.772, 8.875], [-7.581, 2.831, 9.482], [-10.602, 2.866, 9.461], [-1.491, 2.921, 9.482], [-4.528, 2.888, 9.538], [-1.6, 1.026, 9.681], [-10.666, 0.981, 9.648], [-4.644, 0.991, 9.844], [-7.61, 0.953, 9.799], [-0.059, 0.046, 10.115], [-10.699, 6.091, 10.137], [-3.086, 0.018, 10.184], [-7.656, 6.014, 10.195], [-12.087, 3.172, 10.669], [-2.954, 3.311, 10.697], [-9.067, 3.036, 10.714], [-5.99, 3.081, 10.899], [-8.152, 5.214, 12.501], [-8.968, 2.461, 12.494], [-5.455, 4.421, 12.472], [-2.629, 3.645, 12.504], [-11.872, 3.03, 12.499], [-11.057, 5.75, 12.5], [-6.087, 1.802, 12.516], [-0.29, 0.174, 12.521], [-3.199, 0.8, 12.619], [-1.444, 1.965, 13.986], [-10.694, 1.351, 14.004], [-7.809, 0.723, 14.081], [-4.334, 2.681, 14.04], [-10.016, 4.095, 14.065], [-7.196, 3.438, 14.102], [-12.876, 4.69, 14.097], [-6.467, 6.112, 14.28], [-3.56, 5.349, 14.233], [-11.131, 5.773, 15.675], [-0.296, 0.313, 15.692], [-8.29, 5.098, 15.738], [-11.793, 3.017, 15.693], [-8.949, 2.363, 15.715], [-3.166, 0.985, 15.748], [-5.384, 4.38, 15.758], [-6.074, 1.694, 15.756], [-2.488, 3.669, 15.74], [-3.596, 5.402, 17.358], [-6.49, 6.096, 17.385], [-7.861, 0.656, 17.322], [-10.719, 1.331, 17.287], [-1.413, 2.001, 17.29], [-4.281, 2.686, 17.301], [-7.166, 3.375, 17.316], [-10.034, 4.054, 17.291], [-12.882, 4.727, 17.294], [-2.499, 3.701, 18.95], [-5.363, 4.375, 18.949], [-8.264, 5.061, 18.94], [-11.141, 5.749, 18.932], [-0.322, 0.307, 18.942], [-3.174, 0.992, 18.953], [-6.051, 1.68, 18.944], [-8.952, 2.367, 18.936], [-11.817, 3.041, 18.934], [-3.597, 5.411, 20.597], [-6.454, 6.085, 20.564], [-7.825, 0.646, 20.499], [-10.72, 1.339, 20.524], [-1.434, 2.015, 20.589], [-4.282, 2.688, 20.593], [-7.15, 3.367, 20.569], [-10.035, 4.055, 20.584], [-12.903, 4.741, 20.594]]}}], "notes_on_the_results": {"notes": ["the search could add or remove atoms at the chemical potentials given, as if from a reservoir, and the interface energy includes what that gained; had the two crystals been their only source, with pure elements left over, the same cells would give 1.90 J/m², or less if those elements reacted in turn", "the valence edge is the highest level on the k-mesh, without spin–orbit coupling, so the gap and the hole barrier may be a little over this method's converged values"]}, "run_times": ["structure search with the learned potential PET-MAD, 6 runs (232 to 241 atoms): 719 to 1,299 s each on 16 vCPUs (AMD EPYC, Intel Xeon).", "r²SCAN relaxation, 4 runs (232 to 241 atoms): 471 to 819 s each on 16 vCPUs (AMD EPYC, Intel Xeon).", "r²SCAN single point (232 atoms): 1,488 s on 16 vCPUs (Intel Xeon).", "r²SCAN single point, 3 runs (232 to 241 atoms): 252 to 617 s each on 16 vCPUs (AMD EPYC, Intel Xeon)."]}